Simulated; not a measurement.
{"formula": "BaCaPdO3", "space_group": "C2/m", "property": "relaxed structure and formation energy", "method": {"name": "r²SCAN", "program": "dft", "known_error": "On oxides and halides in our tests, it missed measured formation enthalpies by 0.07 eV per atom and volumes by 1% on average. Its competing phases and elements may have used any of our builds. Put on one zero, their energies agreed within 0.13 meV per atom in nine of ten, but about one magnetic run in fifty ended in another state."}, "notes": ["A learned potential took the relaxation's first steps, and DFT finished it. No distortion of lower symmetry was looked for, except any that an order of spins or orbitals brings, so the crystal may be unstable against one.", "The hull is built from a list of measured and predicted phases of these elements, in the same method. Most of those were relaxed by a learned potential and then loosely by DFT, which in a few left the potential's cell as it was.", "In our tests the cohesive energies of 22 transition metals missed by 0.4 eV per atom on average, and a compound carries its elements' errors in proportion.", "A label such as O1 counts that element's sites, in the structure's order.", "The formation energy is relative to bcc Ba, fcc Ca, fcc Pd (ferromagnetic in r²SCAN, unlike the real metal; the moments lower that metal by about 10 meV per Pd atom) and O₂ molecules.", "Our list of phases has no other structure of this formula, so none was compared."], "caution": "Some of these results are doubtful; see the notes after them.", "structure": {"cell": {"a": 13.2, "b": 3.978, "c": 7.231, "beta": 105.56}, "sites": [["Ba", "4i", 0.1445, 0, 0.0769], ["Ca", "4i", 0.1488, 0, 0.5691], ["Pd", "4i", 0.4978, 0, 0.7292], ["O", "4i", 0, 0, 0.2966], ["O", "4i", 0.3356, 0, 0.6475], ["O", "4i", 0.3425, 0, 0.1942]], "relaxed_in": "r²SCAN", "before_relaxation": {"source": "a calculated one from the Alexandria database", "space_group": "C2/m", "cell": {"a": 13.387, "b": 4.014, "c": 7.361, "beta": 105.72}, "sites": [["Ba", "4i", 0.1452, 0, 0.0779], ["Ca", "4i", 0.1482, 0, 0.5692], ["Pd", "4i", 0.4974, 0, 0.7337], ["O", "4i", 0.0001, 0, 0.3015], ["O", "4i", 0.335, 0, 0.6482], ["O", "4i", 0.3426, 0, 0.1909]]}}, "values": {"formation_energy_eV_per_atom": -2.248, "energy_above_hull_meV_per_atom": 50, "cohesive_energy_eV_per_atom": 5.04, "band_gap_eV": 0.7, "gap_is_direct": false, "least_direct_gap_eV": 1.05, "density_g_per_cm3": 6.03, "volume_Å3_per_atom": 15.24, "magnetic_order": "none", "dimensions_of_bonding": 3, "is_polar": false, "nearest_neighbours_Å": {"Pd–O": 2.0, "Ca–O": 2.38, "Ba–O": 2.52}, "neighbours": {"Ba": "7 O at 2.52 to 2.86 Å", "Ca": "7 O at 2.38 to 2.61 Å", "Pd": "4 O (2 at 2.00, 1 at 2.03 and 1 at 2.06 Å) [PdO₄ square]", "O1": "2 Pd at 2.00 Å (169° apart), 2 Ca at 2.38 and 2.41 Å and 2 Ba at 2.79 and 2.86 Å", "O2": "1 Pd at 2.06 Å, 3 Ca (1 at 2.38 and 2 at 2.57 Å) and 2 Ba at 2.78 Å", "O3": "1 Pd at 2.03 Å, 3 Ba (1 at 2.52 and 2 at 2.83 Å) and 2 Ca at 2.61 Å"}, "shortest_distances_of_other_pairs_Å": {"Ca–Pd": 3.18, "Ba–Pd": 3.3, "Pd–Pd": 3.33, "Ba–Ca": 3.54, "Ba–Ba": 3.68, "Ca–Ca": 3.68}, "lowest_mixture_of_other_formulas": [{"formula": "Ba2CaPd3O6", "space_group": "Fmmm", "share_of_atoms": 0.4, "formation_energy_eV_per_atom": -1.888, "structure_is_from": "the Materials Project"}, {"formula": "Ba3CaPdO6", "space_group": "R-3c", "share_of_atoms": 0.367, "formation_energy_eV_per_atom": -2.453, "structure_is_by_analogy": true}, {"formula": "CaO", "space_group": "Fm-3m", "share_of_atoms": 0.2, "formation_energy_eV_per_atom": -3.219, "structure_is_from": "the Materials Project"}, {"formula": "Pd", "share_of_atoms": 0.033}], "energy_above_that_mixture_meV_per_atom": 50}, "notes_on_the_results": {"notes": ["Through its 7 O, Ba shares faces with 2 Ca, edges with 5 Ba, 2 Ca and 4 Pd, and corners with 6 Ca and 1 Pd. Through its 7 O, Ca shares faces with 2 Ba, edges with 2 Ba, 5 Ca and 4 Pd, and corners with 6 Ba and 1 Pd. Through its 4 O, Pd shares edges with 4 Ba and 4 Ca, and corners with 1 Ba, 1 Ca and 2 Pd (Pd–O–Pd 169°).", "No moments survive from a start with parallel spins.", "The band gap is indirect, from the zone-boundary point k = (0.5, 0.5, 0) to Γ. The least direct gap lies at the zone-boundary point k = (1, 0, 0). Here k is in the reciprocal axes of the conventional cell.", "In our tests on compounds of Rh, Ir, Pd, Pt or Au with oxygen or a halogen, so narrow a gap in r²SCAN was typically 45 to 65% narrower than HSE06's, which may itself be too wide."]}, "run_times": {"relaxation_and_ground_state": ["The learned potential PET-MAD, first guess at the structure, which DFT may not use (12 atoms): 12 s on 4 vCPUs (Intel Xeon).", "r²SCAN single point, 2 runs (12 atoms): 15 s (60 k-points, spin-polarised) and 18 s (225 k-points) on 4 vCPUs (AMD EPYC).", "r²SCAN single point (12 atoms, 288 k-points): 9 s on 16 vCPUs (AMD EPYC).", "r²SCAN relaxation (12 atoms, 120 k-points, 6 steps): 11 s on 16 vCPUs (AMD EPYC).", "r²SCAN single point with band energies (12 atoms, 128 k-points, bands at 181 k-points): 10 s on 16 vCPUs (AMD EPYC).", "r²SCAN single point with band energies (12 atoms, 128 k-points, bands at 27 k-points): 19 s on 4 vCPUs (AMD EPYC).", "Together these used 12 vCPU-minutes."]}}